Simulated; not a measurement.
{"formula": "PdRuO4", "space_group": "Cmmm", "property": "Bader charges", "method": {"name": "r²SCAN, with Bader's analysis of the density", "program": "our DFT code", "known_error": "In our tests on over 100 crystals, our DFT code's and VASP's mean charges of an element differed by 0.01 e in the median, and by about 0.3 e at most, in perchlorates, where our DFT code's match a calculation with all the electrons."}, "notes": ["A Bader charge is not an oxidation state: in a salt it's usually smaller, and in an alloy it also counts how the atoms share the space.", "Our own script averages the atoms' charges, and gives any maximum of the density on a bond between two like atoms of a non-metal or metalloid to those atoms.", "Electrons between the atoms, as in an electride, count as an atom's unless the density has a maximum there.", "The remaining notes are on the crystal's structure and ground state.", "Without a U, r²SCAN can turn an insulating oxide or halide with moments into a metal.", "r²SCAN can give a metal moments that are too large, or that the real one lacks, and can choose the wrong order."], "caution": "The crystal's structure or ground state is in some doubt; see the notes after the results.", "values": {"mean_charges_e": {"Pd": 1.54, "Ru": 1.98, "O": -0.88}, "mean_basin_volumes_Å3": {"Pd": 11.0, "Ru": 10.4, "O": 10.6}}, "structure": {"cell": {"a": 6.417, "b": 6.397, "c": 3.11}, "sites": [["Pd", "2a", 0, 0, 0], ["Ru", "2c", 0.5, 0, 0.5], ["O", "4h", 0.1975, 0, 0.5], ["O", "4i", 0, 0.3119, 0]], "relaxed_in": "r²SCAN", "starting_structure": "a calculated one from the Open Quantum Materials Database"}, "ground_state": {"method": "r²SCAN", "program": "our DFT code", "energy_above_hull_meV_per_atom": 0, "magnetic_order": "antiferromagnetic"}, "notes_on_the_results": {"notes": ["The remaining notes are on the crystal's structure and ground state.", "The ground state leaves out spin–orbit coupling, which is strong on Ru, and can change or remove the moments, and with them the order and any gap."]}, "run_times": {"this_property": ["Our DFT code, r²SCAN single point with Bader charges (12 atoms, 9×9×9 k-mesh, spin-polarised): 30 s on 16 vCPUs (AMD EPYC)."]}}